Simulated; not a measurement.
{"formula": "PbSO3", "space_group": "P2_1/m", "property": "Seebeck coefficient against doping and temperature", "of": {"carriers": "electrons"}, "method": {"name": "Boltzmann equation at a constant relaxation time, on HSE06's bands with spin–orbit coupling, as our own script fitted them to its levels and r²SCAN's", "program": "The DFT code and BoltzTraP2 26.3.1", "known_error": "In our only tests with gaps over 1 eV in r²SCAN, on three oxides and TiCoSb, whose gaps reach 2.2 eV, it fell short of all 14 measured coefficients, typically by a third."}, "notes": ["BoltzTraP2 interpolated the bands from 256 k-points that symmetry leaves distinct, and misses further points near the edges by about 1 meV.", "Each mass is that of one parabolic band with as many electrons and the same conductivity or Seebeck coefficient.", "The values without an axis are for grains of all orientations side by side. In so low a symmetry the axes are the conductivity's principal ones, which are found anew at each doping and temperature.", "While one sign of carrier conducts, the coefficient depends on how the relaxation time changes with energy, and not on its length. The second set of values has scattering in proportion to the density of states, which in doped crystals missed measurements by more, nearly always falling short, and sometimes had the wrong sign.", "Doping only moves the Fermi level in the static crystal's bands, which is crude at 10²¹ per cm³. Phonon drag and polarons are left out, and whether the crystal can be so doped or so heated isn't calculated.", "The remaining notes are on the crystal's structure and ground state.", "The gap in r²SCAN is typically 20 to 30% too narrow, by our tests.", "With spin–orbit coupling a gap in r²SCAN is usually too narrow, so it needn't be nearer the real one than the gap without."], "caution": "Some of these results are doubtful; see the notes after them.", "values": {"net_doping_per_cm3": [1e+18, 1e+19, 1e+20, 1e+21], "seebeck_coefficient_microvolt_per_K": {"300 K": [-552, -356, -178, -81], "600 K": [-683, -485, -294, -137], "900 K": [-752, -554, -358, -177]}, "seebeck_coefficient_with_scattering_by_density_of_states_microvolt_per_K": {"300 K": [-486, -289, -106, -10], "600 K": [-583, -385, -192, -44], "900 K": [-652, -454, -259, -89]}, "seebeck_coefficient_by_axis_microvolt_per_K": {"best conducting": {"300 K": [-550, -354, -176, -81], "600 K": [-678, -481, -290, -132], "900 K": [-743, -545, -349, -167]}, "second": {"300 K": [-538, -341, -161, -65], "600 K": [-661, -463, -274, -130], "900 K": [-744, -546, -352, -182]}, "third": {"300 K": [-607, -411, -233, -101], "600 K": [-734, -536, -341, -157], "900 K": [-782, -583, -386, -193]}}, "conductivity_over_relaxation_time_1e18_per_ohm_m_s": {"300 K": [0.024, 0.23, 2.2, 17], "600 K": [0.018, 0.18, 1.8, 14], "900 K": [0.014, 0.14, 1.4, 12]}, "conductivity_over_relaxation_time_by_axis_1e18_per_ohm_m_s": {"best conducting": {"300 K": [0.038, 0.38, 3.6, 26], "600 K": [0.029, 0.29, 2.8, 22], "900 K": [0.021, 0.21, 2.1, 18]}, "second": {"300 K": [0.025, 0.25, 2.3, 13], "600 K": [0.017, 0.17, 1.6, 11], "900 K": [0.012, 0.12, 1.2, 9.4]}, "third": {"300 K": [0.0076, 0.078, 0.87, 12], "600 K": [0.0096, 0.097, 0.98, 10], "900 K": [0.0089, 0.089, 0.89, 8.5]}}, "fermi_level_above_the_conduction_band_bottom_eV": {"300 K": [-0.1, -0.04, 0.04, 0.16], "600 K": [-0.27, -0.15, -0.03, 0.13], "900 K": [-0.48, -0.3, -0.12, 0.08]}, "conductivity_mass_in_electron_masses": {"300 K": [1.2, 1.2, 1.3, 1.7], "600 K": [1.5, 1.5, 1.6, 2.0], "900 K": [2.0, 2.0, 2.0, 2.4]}, "seebeck_mass_in_electron_masses": {"300 K": [1.6, 1.6, 1.7, 2.8], "600 K": [2.2, 2.2, 2.3, 2.7], "900 K": [2.5, 2.5, 2.5, 2.6]}, "highest_power_factor_over_relaxation_time_1e10_W_per_m_K2_s": {"300 K": 11, "600 K": 27, "900 K": 37}, "doping_at_that_power_factor_per_cm3": {"300 K": 8e+20, "600 K": 9e+20, "900 K": 1e+21}, "seebeck_coefficient_at_that_power_factor_microvolt_per_K": {"300 K": -90, "600 K": -144, "900 K": -177}, "with_a_coefficient_of_at_least_100_microvolt_per_K": {"highest_power_factor_over_relaxation_time_1e10_W_per_m_K2_s": {"300 K": 11}, "doping_at_that_power_factor_per_cm3": {"300 K": 6e+20}, "seebeck_coefficient_at_that_power_factor_microvolt_per_K": {"300 K": -101}}, "gap_of_these_bands_eV": 3.89}, "structure": {"cell": {"a": 4.514, "b": 5.345, "c": 6.351, "beta": 105.86}, "sites": [["Pb", "2e", 0.1439, 0.25, 0.2777], ["S", "2e", 0.412, 0.25, 0.8262], ["O", "2e", 0.7625, 0.25, 0.8665], ["O", "4f", 0.301, 0.0243, 0.6743]], "relaxed_in": "r²SCAN", "starting_structure": "a measured one from the Crystallography Open Database"}, "ground_state": {"method": "r²SCAN", "program": "dft", "energy_above_hull_meV_per_atom": 100, "magnetic_order": "none"}, "notes_on_the_results": {"notes": ["The bands are r²SCAN's, corrected by a fit to HSE06's own levels at 60 k-points. Near the edges the fit misses a point that is left out of it by about 1 meV, on average.", "The bands have a gap of 3.89 eV, against a gap of 3.16 eV in r²SCAN with spin–orbit coupling.", "Within 0.3 eV of their bottom, the conduction bands have minima at the zone-boundary point k = (0.5, 0, 0) (one valley) and at a point near k = (0.15, 0.5, 0.13) (2 valleys, 0.10 eV higher). Here k is in the reciprocal axes of the conventional cell. Valleys with a barrier of under 15 meV between them count as one.", "The highest power factor is sought among the dopings of 10¹⁷ to 10²¹ per cm³ that give the coefficient the carriers' own sign, and leave the Fermi level within 0.5 eV of the gap. At 900 K it is still rising at one of those limits. At 300 K its coefficient is under 100 μV/K in size, so the carriers' own conduction of heat would leave a poor thermoelectric."]}, "run_times": {"this_property": ["r²SCAN+SOC single point with band energies, 5 runs (10 atoms, 60 k-points): from 3 s (bands at 5 k-points) to 9 s (bands at 101 k-points) on 16 vCPUs (AMD EPYC), summing to 29 s.", "Gaussian-process model of a hybrid's correction to the bands, 3 runs: 1 to 2 s each on 4 vCPUs (AMD EPYC), summing to 4 s.", "HSE06+SOC single point with band energies, 2 runs (10 atoms, 30 k-points, light settings): 30 s (bands at 20 k-points) and 40 s (bands at 28 k-points) on 16 vCPUs (AMD EPYC).", "BoltzTraP2, band interpolation and Boltzmann transport (10 atoms, 4 bands, 256 irreducible k-points): 5 s on 4 vCPUs (AMD EPYC).", "BoltzTraP2, band interpolation and search for valleys (10 atoms, 4 bands, 256 irreducible k-points): 3 s on 4 vCPUs (AMD EPYC).", "Together these used 27 vCPU-minutes."]}}